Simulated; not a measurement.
{"formula": "NiCoMnS3", "space_group": "P2_1/m", "property": "magnetic ground state among collinear orders", "method": {"name": "r²SCAN+rVV10", "program": "dft", "known_error": "On metals of V to Ni other than oxides and halides in our tests, it told rightly whether a magnet has a net moment or is an antiferromagnet in 82 of 96, made strong magnets' net moments 14% too large on average, and gave moments to 13 of 22 that have no magnetic order. Its competing phases and elements may have used any of our builds. Put on one zero, their energies agreed within 0.13 meV per atom in nine of ten, but about one magnetic run in fifty ended in another state."}, "notes": ["The moments are spins alone, and a site's is that within a sphere whose radius is about 0.4 of its atom's shortest bond.", "A label such as S1 counts that element's sites, in the structure's order.", "Plain r²SCAN's moments in the antiferromagnetic metals that we tested were about right where the measured ones are large, but 1 to 2 μB too high where those are about 2 μB or less. Plain r²SCAN also gives moments, small or large, to many metals that have no magnetic order.", "Without a U, r²SCAN+rVV10 can turn an insulating sulfide or selenide with moments into a metal, as r²SCAN did GaV₄S₈ in our tests, though most such metals had no gap in HSE06 either."], "caution": "Some of these results are doubtful; see the notes after them.", "structure": {"cell": {"a": 6.453, "b": 3.438, "c": 9.217, "beta": 99.8}, "sites": [["Ni", "2e", 0.0621, 0.25, 0.4173], ["Co", "2e", 0.6032, 0.25, 0.0832], ["Mn", "2e", 0.2349, 0.25, 0.7005], ["S", "2e", 0.5688, 0.25, 0.8382], ["S", "2e", 0.7314, 0.25, 0.4943], ["S", "2e", 0.937, 0.25, 0.1778]], "relaxed_in": "r²SCAN+rVV10", "starting_structure": "a calculated one from the Open Quantum Materials Database"}, "values": {"magnetic_order": "antiferromagnetic", "kind_of_order_is_decided_in_this_method": false, "net_moment_μB_per_formula_unit": 0.0, "site_moments_μB": {"Ni": [0.8, -0.8], "Co": [1.84, -1.84], "Mn": [3.46, -3.46], "S1": [0.15, -0.15], "S2": [0.16, -0.16], "S3": [0.14, -0.14]}, "list_of_orders": [{"order": "the ground state's order (spins opposed in none of the Co–Co pairs at 2.53 Å, all of the Co–Mn pairs at 2.71 Å, none of the Mn–Mn pairs at 4.69 Å and all at 5.74 Å)", "energy_meV_per_magnetic_atom": -2.7}, {"order": "Co opposed to Mn (spins opposed in none of the Co–Co pairs at 2.53 Å, all of the Co–Mn pairs at 2.71 Å, none of the Mn–Mn pairs at 4.69 Å and none at 5.74 Å)", "energy_meV_per_magnetic_atom": 0}, {"order": "spins opposed in all of the Co–Co pairs at 2.53 Å, all of the Co–Mn pairs at 2.71 Å, none of the Mn–Mn pairs at 4.69 Å and all at 5.74 Å", "energy_meV_per_magnetic_atom": 44}]}, "ground_state": {"method": "r²SCAN+rVV10", "program": "dft", "energy_above_hull_meV_per_atom": 172}, "notes_on_the_results": {"notes": ["By their coarse meshes of k-points, the list's energies can be several meV off.", "The magnetic order is undecided, since the lowest states are too close to rank with confidence. One of them has a net moment of 0.3 μB per formula unit, and the values are for another. Spins are parallel out to 2.53 Å, and opposed in all of the Mn–Ni pairs at 2.66 Å and in all of the Co–Mn pairs at 2.70 Å.", "This is the lowest state found from 44 collinear starts. The list's distances and energies, per Ni or Co or Mn atom, are from rougher runs with fewer k-points, on the structure relaxed from parallel spins. With the two compared states relaxed and with the full k-points, this state lies 2.8 meV per Ni or Co or Mn atom below the state that parallel spins led to. Some spins of a parallel start turned over by themselves, so there is no relaxed parallel state to compare with. One of the rougher runs did end with its spins parallel on Co and Mn with Ni opposed, at +153 on the list's scale. The list leaves out further states, from +46 up."]}}